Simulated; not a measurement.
{"formula": "Se2F", "space_group": "P1", "property": "orbital make-up of the electronic states", "method": {"name": "r²SCAN+rVV10, with Löwdin's projections of the states", "program": "our DFT code", "known_error": "In our tests on 61 crystals, our DFT code and VASP agreed within 0.05 eV on a centre and 1 point on a share nine times in ten, but another choice of orbitals often changes a share by 10 to 60% of itself, and typically moves a centre by 0.1 eV, or by 0.3 for an early metal's d and 0.7 for a metal's p."}, "notes": ["Our DFT code projects the states on free atoms' orbitals, made orthogonal by Löwdin's method, and our own script averages over energy, so counts and shares are approximate.", "A shell's centre is the mean energy of the middle 80% of its filled states, over all its element's atoms, and its marks are the means around their 10% and 90% points. Its count includes its share of the bonds, so a formally empty shell has one too.", "What a shell has below the lowest energy that is counted, as in the 2s bands of N, O and F, is left out, so its count can be short.", "Energies are from the valence-band top, and states are counted down to −12 eV. A shell may have gaps between its marks, so its centre is a mean and needn't be a level. Weight in a distant band can pull a mark far out, and the centre too.", "The shares of the highest filled and the lowest empty state are means over any states that are degenerate with them. Those within 0.3 eV can differ, since a flatter band nearby can outweigh that state.", "The rest of the states lies in shells that aren't named, such as most elements' outer s, or in no orbital, as between the atoms.", "These states are calculated without spin–orbit coupling, which would split Se 4p.", "The remaining notes are on the crystal's structure and ground state.", "The gap in r²SCAN+rVV10 is typically 20 to 30% too narrow, by our tests."], "caution": "The crystal's structure or ground state is in some doubt; see the notes after the results.", "structure": {"cell": {"a": 4.724, "b": 6.203, "c": 5.587, "alpha": 113.95, "beta": 113.12, "gamma": 93.83}, "sites": [["Se", "1a", 0, 0, 0], ["Se", "1a", 0.1832, 0.653, 0.7511], ["Se", "1a", 0.7078, 0.4829, 0.326], ["Se", "1a", 0.464, 0.2284, 0.4614], ["F", "1a", 0.1498, 0.1831, 0.8524], ["F", "1a", 0.8981, 0.8356, 0.1921]], "relaxed_in": "r²SCAN+rVV10", "starting_structure": "a calculated one from the Alexandria database"}, "values": {"filled_shells": {"Se 4p": {"electrons_per_atom": 3.5, "centre_eV": -3.63, "lower_mark_eV": -6.7, "upper_mark_eV": -1.0}, "F 2p": {"electrons_per_atom": 5.5, "centre_eV": -4.68, "lower_mark_eV": -7.2, "upper_mark_eV": -3.0}}, "shares_within_0.3_eV_of_the_valence_band_top_percent": {"Se 4p": 93, "F 2p": 3, "the rest": 4}, "shares_within_0.3_eV_of_the_conduction_band_bottom_percent": {"Se 4p": 85, "F 2p": 4, "the rest": 11}, "shares_of_the_highest_filled_state_percent": {"Se 4p": 94, "F 2p": 2, "the rest": 4}, "shares_of_the_lowest_empty_state_percent": {"Se 4p": 79, "F 2p": 6, "the rest": 15}}, "ground_state": {"method": "r²SCAN+rVV10", "program": "our DFT code", "energy_above_hull_meV_per_atom": 96, "magnetic_order": "none"}, "notes_on_the_results": {"notes": ["The remaining notes are on the crystal's structure and ground state.", "The crystal's relaxation moved far from the starting structure."]}, "run_times": {"this_property": ["Our DFT code, r²SCAN+rVV10 single point with density of states (6 atoms, 180 k-points, 1,560-point k-mesh for the density of states): 52 s on 16 vCPUs (Intel Xeon)."]}}